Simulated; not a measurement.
{"formula": "RbLiNp2S4", "space_group": "Cmcm", "property": "orbital make-up of the electronic states", "method": {"name": "r²SCAN, with Löwdin's projections of the states", "program": "our DFT code", "known_error": "In our tests on 61 crystals, our DFT code and VASP agreed within 0.05 eV on a centre and 1 point on a share nine times in ten, but another choice of orbitals often changes a share by 10 to 60% of itself, and typically moves a centre by 0.1 eV, or by 0.3 for an early metal's d and 0.7 for a metal's p."}, "notes": ["Our DFT code projects the states on free atoms' orbitals, made orthogonal by Löwdin's method, and our own script averages over energy, so counts and shares are approximate.", "A shell's centre is the mean energy of the middle 80% of its filled states, over all its element's atoms, and its marks are the means around their 10% and 90% points. Its count includes its share of the bonds, so a formally empty shell has one too.", "Energies are from the valence-band top, and states are counted down to −12 eV, or −17 for Rb 4p, Np 6d and S 3p. A shell may have gaps between its marks, so its centre is a mean and needn't be a level. Weight in a distant band can pull a mark far out, and the centre too.", "In reality the 5f states of Np are much changed by spin–orbit coupling and by correlation, which are left out, so their figures are only a rough guide.", "The shares of the highest filled and the lowest empty state are means over any states that are degenerate with them. Those within 0.3 eV can differ, since a flatter band nearby can outweigh that state.", "The rest of the states lies in shells that aren't named, such as most elements' outer s, or in no orbital, as between the atoms. Most metals' empty p shells aren't projected on, so their neighbours' counts and shares take in part of that weight.", "The d shell of Np is wide enough to take in part of the neighbours' states, so its weight in the filled states can be too high.", "These states are calculated without spin–orbit coupling, which would split Rb 4p.", "The remaining notes are on the crystal's structure and ground state.", "A partly filled 5f shell has several states in r²SCAN, and a calculation can end in one that is up to 0.1 eV per atom above the lowest, with another gap and another ranking of the magnetic orders.", "The ground state's moments on neptunium are the spins alone, without the orbital moments that spin–orbit coupling brings. The real moments on neptunium, and their order, may be quite different, or they may vanish.", "r²SCAN puts the filled 5f levels of neptunium too high and the empty ones too low, so the real gap may be much wider than r²SCAN's.", "r²SCAN can choose the wrong magnetic order, or give one to a crystal that really has none."], "caution": "The crystal's structure or ground state is in some doubt; see the notes after the results.", "structure": {"cell": {"a": 4.156, "b": 13.938, "c": 14.189}, "sites": [["Rb", "4c", 0, 0.1061, 0.25], ["Li", "4c", 0, 0.8323, 0.25], ["Np", "8f", 0, 0.3672, 0.059], ["S", "4a", 0, 0, 0], ["S", "4c", 0, 0.4195, 0.25], ["S", "8f", 0, 0.2588, 0.6076]], "relaxed_in": "r²SCAN", "starting_structure": "a calculated one from the Alexandria database"}, "values": {"filled_shells": {"Rb 4p": {"electrons_per_atom": 6.0, "centre_eV": -11.51, "lower_mark_eV": -11.8, "upper_mark_eV": -11.4}, "Np 6d": {"electrons_per_atom": 1.9, "centre_eV": null, "lower_mark_eV": null, "upper_mark_eV": -2.4}, "Np 5f": {"electrons_per_atom": 4.2, "centre_eV": -0.72, "lower_mark_eV": -2.2, "upper_mark_eV": -0.3}, "S 3p": {"electrons_per_atom": 4.8, "centre_eV": -3.27, "lower_mark_eV": -4.4, "upper_mark_eV": -2.4}}, "shares_within_0.3_eV_of_the_valence_band_top_percent": {"Np 5f": 81, "S 3p": 15, "Np 6d": 3, "the rest": 1}, "shares_within_0.3_eV_of_the_conduction_band_bottom_percent": {"Np 6d": 50, "Np 5f": 34, "S 3p": 9, "the rest": 8}, "shares_of_the_highest_filled_state_percent": {"Np 5f": 78, "S 3p": 20, "the rest": 2}, "shares_of_the_lowest_empty_state_percent": {"Np 6d": 54, "Np 5f": 26, "S 3p": 9, "the rest": 11}}, "ground_state": {"method": "r²SCAN", "program": "our DFT code", "energy_above_hull_meV_per_atom": 0, "magnetic_order": "antiferromagnetic", "kind_of_order_is_decided_in_this_method": false}, "notes_on_the_results": {"notes": ["Part of Np 6d lies far down, among the s bands, which pull its lower mark down to −13.0 eV, and can pull its centre too, which comes out at −4.87 eV, so neither is given as a value.", "The highest energy at which Rb 4p holds most of the states is −11.36 eV, and the next band begins 6.25 eV above that.", "The remaining notes are on the crystal's structure and ground state.", "Its orders lie further apart than couplings of spins could put them, mostly by their fillings of the 5f orbitals, so the order is in doubt."]}, "run_times": {"this_property": ["Our DFT code, r²SCAN single point with density of states (16 atoms, 192 k-points, 784-point k-mesh for the density of states, spin-polarised): 6.3 min on 16 vCPUs (Intel Xeon)."]}}